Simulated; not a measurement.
{"formula": "KCoF3", "space_group": "Pm-3m", "property": "the electronic and static permittivities, Born charges and optical vibrations at Γ", "method": {"name": "the dielectric response, starting from the crystal as relaxed in r²SCAN", "program": "our DFT code", "run_in": "PBEsol+U", "as_run": ["Perturbation theory here doesn't take r²SCAN with spin, so the crystal was relaxed again in PBEsol+U, with a U of 3.32 eV on Co. Its cell is then 0.5% larger, and its gap on the k-mesh is 3.26 eV."], "in_general": "Perturbation theory gives the electronic permittivity and Born charges, without dispersion corrections. Where it can't take the ground state's functional, the crystal is relaxed in another. Harmonic vibrations give the ions' part. Against measurements, r²SCAN's electronic permittivity was typically 5% off (HSE06's 2%), at worst 31% high or 66% low, and the top frequency 3%. Across 120 crystals, r²SCAN's static permittivity was typically 4% off below 20, and 21% above. Our DFT code gives the electrons' response and force constants. A repeat uses VASP. Our own scripts take slopes where VASP gives only forces or Berry phases, impose symmetry and sum rules, find the modes, and apply Gonze and Lee's formulas.", "caveats": ["In our tests on other crystals, without a U, PBEsol's electronic permittivity was typically 10% above measurement, and more at narrow gaps."]}, "notes": ["Our DFT code calculated the response to a field and the vibrations at Γ by perturbation theory in PBEsol+U, for the relaxed crystal, in its magnetic order and averaged over that order's domains."], "values": {"electronic_permittivity": 2.56, "static_permittivity": 8.3, "refractive_index": 1.598, "birefringence": 0, "lowest_optical_vibration_at_Γ_in_cm⁻¹": 117, "highest_vibration_at_Γ_without_the_longitudinal_shift_in_cm⁻¹": 427, "highest_vibration_at_Γ_with_the_longitudinal_shift_in_cm⁻¹": 510}, "structure": {"cell": {"a": 4.051}, "sites": [["K", "1a", 0, 0, 0], ["Co", "1b", 0.5, 0.5, 0.5], ["F", "3c", 0, 0.5, 0.5]], "relaxed_in": "r²SCAN", "starting_structure": "a measured one from the Crystallography Open Database"}, "notes_on_the_results": {"notes": ["Perturbation theory here doesn't take r²SCAN with spin, so the crystal was relaxed again in PBEsol+U, with a U of 3.32 eV on Co. Its cell is then 0.5% larger, and its gap on the k-mesh is 3.26 eV. In our tests on other crystals, without a U, PBEsol's electronic permittivity was typically 10% above measurement, and more at narrow gaps.", "Electronic permittivity ε∞, with the ions held: 2.56. Well below the gap and above the vibrations, the mean gives a refractive index of 1.598.", "Born charges in e, as means over directions: K +1.21, Co +2.27, F −1.16 (principal values −1.85, −0.81 and −0.81).", "Static permittivity, with the ions free and the cell held: 8.32. Of the 5.76 that the ions add to the mean, 3.15 comes from the vibration at 117 cm⁻¹ (kinetic energy 75% K, 15% F and 11% Co), 1.75 from that at 209 cm⁻¹ (64% F and 36% Co) and 0.86 from that at 427 cm⁻¹ (85% F and 15% Co). The polar vibrations' mean frequency, weighted by what each adds and taken over inverse squares, is 145 cm⁻¹.", "Optical vibrations at Γ, without the longitudinal shift, in cm⁻¹: 117* (×3), 158 (×3), 209* (×3), 427* (×3). Those marked * are infrared-active. The lowest one's kinetic energy is 75% K, 15% F and 11% Co, and the highest one's 85% F and 15% Co. With the field that a long polar wave brings, the highest frequency in any direction is 510 cm⁻¹, and that vibration's kinetic energy is 76% F and 22% Co."]}, "run_times": {"this_calculation": ["Our DFT code, PBEsol+U single point, 4 runs (10 atoms, spin-polarised): from 2 s (50 k-points, light settings) to 5 s (4×4×4 k-mesh) on 4 vCPUs (AMD EPYC), summing to 13 s.", "Our DFT code, PBEsol+U search for the lowest filling of the orbitals, 2 runs (10 atoms, spin-polarised, light settings): 1 s (16 k-points) and 6 s (25 k-points) on 4 vCPUs (AMD EPYC).", "Our DFT code, PBEsol+U relaxation (10 atoms, 4×4×4 k-mesh, spin-polarised, 5 steps): 15 s on 4 vCPUs (AMD EPYC).", "Our DFT code, PBEsol+U relaxation (10 atoms, 7×7×7 k-mesh, spin-polarised, 2 steps): 6 s on 16 vCPUs (AMD EPYC).", "Our DFT code, PBEsol+U single point with band energies, 2 runs (10 atoms, 7×7×7 k-mesh, spin-polarised): 11 s (bands at 19 k-points) and 14 s (bands at 61 k-points) on 4 vCPUs (AMD EPYC).", "Our DFT code, PBEsol+U DFPT Γ-point phonons, permittivity and Born charges with their ground state (10 atoms, 4×4×4 k-mesh, spin-polarised): 48 s on 16 vCPUs (AMD EPYC).", "Together these used 18 vCPU-minutes."]}}